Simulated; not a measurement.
{"material": "amorphous SiO₂/largely crystalline HfO₂ with an oxide layer of 50% Be and 50% Ge", "family": "dipole layers between amorphous silica and largely crystalline hafnia", "design": {"dopant": "Be", "codopant": "Ge", "share": 50}, "added_cations_1e14_per_cm2": {"Be": 3.63, "Ge": 3.63}, "method": "Learned potentials made this structure. NEP89 quenched the two films, and PET-MAD relaxed them, and then, with every mass set to 25 u, melted the middle of the stack at 5000 K, held it at 3200 K for 4.5 ps, cooled it to 1400 K in 9 ps and then to 100 K, and relaxed it. r²SCAN at 500 eV (PAW, Γ point, dipole correction) then relaxed it for up to 12 steps, towards 0.12 eV/Å. Atoms tagged 0 stayed where the potentials put them, and those tagged 2 moved as one body. The undoped stacks' and crystalline oxides' values were calculated beforehand in the DFT code, with the same PAW files. A threshold shift is the vacuum step of a blank, which is the same stack with a layer of HfO₂, less this stack's.", "check_against_measurements": "This method missed its check: for six elements, differences between mean shifts were 0.32 V off, where 0.25 was allowed and predicting no change gives 0.44. That supports a large change's direction, and not its size. The other quantities are unchecked. No measured shift was compared for Be. No measured shift was compared for Ge.", "limits": "There is no silicon channel, gate metal or fixed charge, and the layer was put at the interface by hand. The potentials have no explicit long-range electrostatics. PET-MAD's energies favour large dipoles more than r²SCAN's do, so it probably exaggerates differences between layers. The slab's free faces can set its gap. The melt's height is fixed by an assumed volume for each oxide, which the added thickness mostly repeats.", "note": "This is one small glass. Its step scatters from glass to glass by 0.6 to 1.2 V, depending on the layer, so only the mean of many is a prediction. A state's shares are as the DFT code divides it among the atoms, and another division would give other shares.", "zero_of_the_shifts": "The blank only adds HfO₂ to HfO₂, which should shift nothing, yet its vacuum step lies 0.26 ± 0.05 V from that of the stack with no layer, for an unknown cause. So the zero of these shifts is unsure by about that much, and those from the blank were mostly more negative than the measured ones.", "threshold_shift_of_all_cells_V": {"mean": 0.158, "standard_error": 0.072, "cells": 126, "mean_from_the_stack_with_no_layer": 0.423}, "r2SCAN": {"vacuum_step_hafnia_less_silica_eV": -1.827, "slab_gap_eV": 4.076, "highest_filled_state_shares": {"O": 0.94, "Si": 0.03, "Hf": 0.01, "Be": 0.02, "Ge": 0.0}, "lowest_empty_state_shares": {"O": 0.42, "Si": 0.01, "Hf": 0.54, "Be": 0.0, "Ge": 0.03}, "threshold_shift_V": -0.101, "largest_force_left_eV_per_angstrom": 0.107, "dopants": {"Be": {"effective_coordination_number": 3.13, "oxygen_bond_angstrom": 1.558, "share_of_its_oxygens_on_Si": 0.54, "share_of_its_oxygens_on_Hf": 0.38}, "Ge": {"effective_coordination_number": 4.27, "oxygen_bond_angstrom": 1.784, "share_of_its_oxygens_on_Si": 0.56, "share_of_its_oxygens_on_Hf": 0.38}}, "Si_O_Si_bridges": 41, "oxygens_on_one_Si": 14, "O_O_bonds": 0}, "structure_from_the_learned_potentials": {"cell_angstrom": [10.5, 10.5, 28.0], "elements": "O O O O Si O O Si Si Si O O Si O O O O Si Si O O O O O Si Si O Si O O O O O Si Si Si O Si Si Si Si O O O O O O Si O O O O O O O O O O Si Si Si O O Si O O Si O O O Si O O O O O Hf O O Hf O O O O Hf O O O O O O O Hf O Hf O Hf O O Hf O O Hf Hf Hf Hf O Hf Hf O O Hf O O Hf O O O O O O Hf Hf O Hf O O O O O Hf Hf Hf O O Hf O Hf O O Hf O O O Be O Be O O Be Ge O Ge O O Be O O Ge Ge O O O O", "tags": "10110100000110001001000101100101011111111000110110010101111011101001000121111222212212211111221112221112111221121212212121112112121222221221122211111111111111111111", "positions_angstrom": [[1.104, 5.499, 10.629], [8.428, 9.501, 7.386], [1.36, 2.545, 9.473], [8.506, 6.189, 17.217], [6.46, 1.243, 5.909], [4.583, 6.315, 12.631], [7.334, 5.438, 5.626], [0.918, 10.482, 6.423], [5.293, 10.36, 8.154], [8.407, 6.592, 6.084], [3.147, 2.494, 5.992], [9.476, 7.564, 15.046], [3.57, 5.47, 13.625], [2.041, 4.934, 5.962], [6.105, 4.55, 7.876], [6.341, 0.931, 7.502], [5.339, 0.058, 9.729], [0.314, 2.493, 8.236], [7.405, 8.448, 8.081], [1.662, 0.002, 10.002], [0.814, 1.424, 7.146], [8.409, 8.034, 5.254], [5.873, 8.886, 7.693], [4.871, 5.186, 10.157], [0.693, 5.272, 6.83], [5.953, 1.425, 10.383], [5.413, 1.368, 11.882], [3.574, 0.929, 6.037], [9.287, 2.164, 8.629], [5.335, 2.694, 9.571], [3.861, 0.274, 7.513], [3.728, 10.018, 13.22], [2.281, 0.068, 5.525], [0.635, 9.525, 9.226], [1.046, 5.154, 12.206], [10.495, 3.468, 14.206], [4.544, 4.633, 14.681], [0.457, 6.526, 9.561], [9.114, 1.146, 9.938], [8.167, 7.278, 10.778], [0.899, 9.87, 15.094], [7.872, 6.982, 7.577], [10.147, 10.115, 5.475], [5.003, 0.852, 5.239], [1.936, 0.579, 15.105], [0.849, 8.064, 9.851], [0.218, 3.897, 7.495], [5.581, 5.492, 11.602], [2.441, 1.723, 11.793], [9.927, 5.966, 6.059], [1.153, 6.205, 8.058], [2.57, 4.72, 12.603], [7.592, 0.254, 5.249], [0.534, 6.459, 13.071], [3.555, 4.084, 8.003], [7.581, 1.295, 10.403], [4.178, 2.345, 13.889], [6.982, 6.285, 11.326], [1.323, 1.443, 10.685], [6.264, 4.364, 6.244], [5.426, 3.419, 13.88], [9.647, 10.154, 9.505], [9.346, 6.475, 9.951], [4.898, 4.13, 8.916], [10.225, 1.496, 11.106], [6.743, 2.852, 5.794], [3.355, 4.049, 6.377], [1.489, 3.145, 14.63], [0.94, 9.397, 7.627], [4.732, 4.597, 5.689], [8.635, 9.6, 5.776], [7.514, 8.332, 9.709], [4.533, 9.68, 20.945], [6.267, 9.032, 16.829], [8.265, 2.923, 17.032], [5.709, 6.146, 17.064], [9.661, 4.462, 17.284], [7.302, 0.934, 22.705], [2.004, 9.678, 20.739], [0.762, 2.68, 22.327], [7.302, 7.936, 22.717], [10.142, 4.852, 15.142], [7.302, 4.429, 22.711], [4.859, 4.434, 22.754], [1.829, 9.721, 18.632], [4.859, 7.928, 22.756], [4.538, 2.682, 20.94], [8.413, 7.847, 19.122], [8.377, 1.083, 19.037], [8.394, 4.408, 19.074], [0.628, 8.016, 18.72], [3.139, 1.053, 19.051], [6.007, 2.681, 22.334], [9.781, 9.68, 20.948], [4.497, 4.543, 17.347], [0.025, 3.966, 12.636], [6.952, 2.727, 18.607], [4.86, 0.933, 22.756], [7.253, 6.189, 20.756], [6.006, 9.68, 22.337], [5.883, 0.765, 18.566], [5.847, 7.922, 18.951], [9.494, 1.036, 17.332], [0.757, 6.181, 22.33], [1.702, 2.668, 18.586], [4.34, 1.032, 17.268], [0.599, 0.84, 18.761], [3.419, 7.931, 21.225], [6.002, 6.182, 22.337], [0.629, 4.58, 18.685], [5.842, 4.466, 18.909], [8.666, 7.932, 21.238], [3.153, 4.355, 18.95], [7.252, 9.682, 20.752], [7.043, 6.166, 18.659], [4.536, 6.183, 20.937], [10.114, 4.434, 22.758], [0.603, 6.453, 16.734], [2.055, 7.934, 22.703], [7.867, 0.86, 15.862], [9.782, 6.184, 20.944], [1.829, 6.262, 18.579], [7.06, 9.568, 18.699], [5.46, 2.768, 17.131], [3.422, 4.432, 21.222], [4.195, 8.305, 15.27], [2.901, 2.486, 16.849], [2.009, 2.683, 20.739], [7.318, 9.177, 14.119], [2.056, 4.428, 22.696], [4.507, 7.872, 17.341], [3.424, 0.931, 21.222], [8.67, 4.433, 21.237], [10.115, 0.932, 22.757], [9.785, 2.684, 20.944], [0.761, 9.678, 22.329], [3.147, 7.91, 19.085], [8.672, 0.932, 21.234], [2.055, 0.929, 22.693], [8.793, 8.081, 12.08], [9.625, 7.903, 17.365], [2.006, 6.187, 20.743], [10.113, 7.929, 22.761], [7.258, 2.687, 20.75], [2.115, 2.09, 15.432], [10.144, 9.955, 14.019], [2.879, 7.742, 14.868], [5.777, 4.085, 12.41], [1.503, 8.367, 14.873], [7.954, 2.369, 15.226], [8.96, 8.67, 13.715], [2.571, 6.27, 14.625], [6.762, 10.087, 15.496], [5.129, 0.288, 15.39], [9.38, 2.424, 14.616], [4.253, 9.702, 14.593], [0.375, 9.802, 16.676], [8.615, 9.622, 17.424], [0.518, 6.499, 14.859], [3.851, 1.132, 12.668], [6.724, 3.016, 14.637], [3.228, 6.233, 17.162], [0.254, 2.666, 17.134], [3.368, 9.698, 17.318]]}, "structure_after_r2SCAN": {"cell_angstrom": [10.5, 10.5, 28.0], "elements": "O O O O Si O O Si Si Si O O Si O O O O Si Si O O O O O Si Si O Si O O O O O Si Si Si O Si Si Si Si O O O O O O Si O O O O O O O O O O Si Si Si O O Si O O Si O O O Si O O O O O Hf O O Hf O O O O Hf O O O O O O O Hf O Hf O Hf O O Hf O O Hf Hf Hf Hf O Hf Hf O O Hf O O Hf O O O O O O Hf Hf O Hf O O O O O Hf Hf Hf O O Hf O Hf O O Hf O O O Be O Be O O Be Ge O Ge O O Be O O Ge Ge O O O O", "tags": "10110100000110001001000101100101011111111000110110010101111011101001000121111222212212211111221112221112111221121212212121112112121222221221122211111111111111111111", "positions_angstrom": [[1.216, 5.49, 10.494], [8.428, 9.501, 7.386], [1.36, 2.556, 9.468], [8.725, 6.413, 16.94], [6.46, 1.243, 5.909], [4.704, 6.42, 12.548], [7.334, 5.438, 5.626], [0.918, 10.482, 6.423], [5.293, 10.36, 8.154], [8.407, 6.592, 6.084], [3.147, 2.494, 5.992], [9.71, 7.744, 14.812], [3.691, 5.54, 13.49], [2.041, 4.934, 5.962], [6.105, 4.55, 7.876], [6.341, 0.931, 7.502], [5.334, 0.083, 9.734], [0.314, 2.493, 8.236], [7.405, 8.448, 8.081], [1.665, 0.017, 10.006], [0.814, 1.424, 7.146], [8.409, 8.034, 5.254], [5.873, 8.886, 7.693], [4.886, 5.26, 10.088], [0.693, 5.272, 6.83], [5.96, 1.447, 10.376], [5.421, 1.48, 11.885], [3.574, 0.929, 6.037], [9.287, 2.164, 8.629], [5.33, 2.709, 9.574], [3.861, 0.274, 7.513], [3.888, 9.974, 12.982], [2.281, 0.068, 5.525], [0.642, 9.536, 9.226], [1.201, 5.176, 12.058], [10.669, 3.583, 14.078], [4.648, 4.682, 14.569], [0.492, 6.545, 9.524], [9.114, 1.152, 9.931], [8.238, 7.266, 10.702], [1.174, 10.077, 14.736], [7.872, 6.982, 7.577], [10.147, 10.115, 5.475], [5.003, 0.852, 5.239], [2.199, 0.794, 14.624], [0.854, 8.078, 9.855], [0.218, 3.897, 7.495], [5.636, 5.553, 11.502], [2.431, 1.763, 11.779], [9.927, 5.966, 6.059], [1.153, 6.205, 8.058], [2.735, 4.77, 12.449], [7.592, 0.254, 5.249], [0.714, 6.528, 12.852], [3.555, 4.084, 8.003], [7.582, 1.296, 10.405], [4.131, 2.402, 13.859], [7.078, 6.262, 11.268], [1.312, 1.459, 10.673], [6.264, 4.364, 6.244], [5.469, 3.433, 13.735], [9.651, 10.16, 9.508], [9.386, 6.437, 9.877], [4.898, 4.13, 8.916], [10.22, 1.508, 11.101], [6.743, 2.852, 5.794], [3.355, 4.049, 6.377], [1.674, 3.384, 14.503], [0.94, 9.397, 7.627], [4.732, 4.597, 5.689], [8.635, 9.6, 5.776], [7.536, 8.339, 9.697], [4.779, 9.892, 20.632], [6.532, 9.195, 16.541], [8.431, 3.2, 16.701], [5.944, 6.346, 16.771], [9.885, 4.69, 17.063], [7.548, 1.146, 22.392], [2.25, 9.89, 20.426], [1.008, 2.892, 22.014], [7.547, 8.148, 22.404], [10.258, 5.007, 14.913], [7.547, 4.641, 22.398], [5.104, 4.646, 22.44], [2.07, 9.94, 18.317], [5.104, 8.14, 22.443], [4.783, 2.894, 20.627], [8.665, 8.066, 18.818], [8.631, 1.301, 18.699], [8.635, 4.612, 18.786], [0.884, 8.24, 18.385], [3.395, 1.243, 18.749], [6.253, 2.893, 22.021], [10.026, 9.892, 20.635], [4.736, 4.738, 17.054], [0.172, 4.001, 12.489], [7.181, 2.912, 18.296], [5.106, 1.145, 22.443], [7.499, 6.401, 20.443], [6.251, 9.892, 22.024], [6.12, 0.949, 18.271], [6.101, 8.135, 18.671], [9.754, 1.256, 16.96], [1.002, 6.393, 22.017], [1.947, 2.874, 18.273], [4.575, 1.212, 16.979], [0.849, 1.042, 18.442], [3.664, 8.143, 20.912], [6.247, 6.394, 22.024], [0.882, 4.803, 18.444], [6.094, 4.665, 18.604], [8.912, 8.144, 20.925], [3.4, 4.541, 18.65], [7.497, 9.894, 20.439], [7.266, 6.381, 18.358], [4.782, 6.395, 20.624], [10.36, 4.646, 22.445], [0.817, 6.591, 16.476], [2.301, 8.146, 22.39], [7.982, 1.06, 15.705], [10.028, 6.396, 20.631], [2.066, 6.467, 18.288], [7.335, 9.784, 18.384], [5.681, 2.951, 16.848], [3.668, 4.644, 20.909], [4.432, 8.361, 15.016], [3.136, 2.628, 16.548], [2.254, 2.895, 20.426], [7.579, 9.397, 13.838], [2.301, 4.64, 22.383], [4.75, 8.057, 17.076], [3.669, 1.143, 20.909], [8.915, 4.645, 20.924], [10.361, 1.144, 22.443], [10.03, 2.896, 20.631], [1.006, 9.89, 22.016], [3.395, 8.127, 18.786], [8.918, 1.144, 20.921], [2.301, 1.141, 22.38], [8.95, 8.082, 11.931], [9.861, 8.106, 17.064], [2.251, 6.399, 20.43], [10.358, 8.141, 22.448], [7.503, 2.899, 20.437], [2.605, 2.314, 14.936], [10.403, 10.098, 13.665], [3.078, 7.862, 14.628], [5.728, 4.118, 12.275], [1.739, 8.546, 14.613], [8.104, 2.557, 15.069], [9.2, 8.824, 13.472], [2.701, 6.384, 14.451], [6.971, 10.265, 15.208], [5.322, 0.384, 15.067], [9.598, 2.492, 14.53], [4.499, 9.73, 14.331], [0.648, 10.101, 16.312], [8.905, 9.824, 17.118], [0.708, 6.621, 14.622], [3.843, 1.139, 12.602], [6.832, 3.02, 14.357], [3.468, 6.427, 16.891], [0.442, 2.917, 16.92], [3.591, 9.89, 16.985]]}, "run_times": ["melt and quench of 2 cells with the learned potential PET-MAD, 64 runs (164 atoms): 3,076 to 6,267 s each on 4 vCPUs (AMD EPYC).", "r²SCAN relaxation, 128 runs (164 atoms): 103 to 547 s each on 16 vCPUs (AMD EPYC, Intel Xeon).", "HSE06 single point, 4 runs (164 atoms): 415 to 1,285 s each on 16 vCPUs (AMD EPYC, Intel Xeon)."]}